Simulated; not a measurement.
{"formula": "Rb2Ni(H2P2O7)2·2H2O", "space_group": "P-1", "property": "band gap", "method": {"name": "HSE06, without phonons or spin–orbit coupling", "program": "dft", "known_error": "In our tests on 44 magnetic insulators of 3d metals, HSE06 missed the measured gap, mostly an edge of absorption, by 0.7 eV on average, and was usually too wide."}, "notes": ["The least direct gap is taken within one spin.", "Excitations within a partly filled d shell can absorb light far below this gap.", "Coordinates of k are in the reciprocal axes of the conventional cell.", "The remaining notes are on the crystal's structure and ground state.", "r²SCAN+U can choose the wrong magnetic order, or give one to a crystal that really has none."], "caution": "The crystal's structure or ground state is in some doubt; see the notes after the results.", "structure": {"cell": {"a": 6.935, "b": 7.334, "c": 7.705, "alpha": 81.6, "beta": 70.6, "gamma": 85.56}, "sites": [["Rb", "2i", 0.4041, 0.7805, 0.2071], ["Ni", "1a", 0, 0, 0], ["H", "2i", 0.1159, 0.3198, 0.7957], ["H", "2i", 0.1184, 0.1838, 0.6535], ["H", "2i", 0.2363, 0.466, 0.0452], ["H", "2i", 0.4202, 0.233, 0.4196], ["P", "2i", 0.1517, 0.2326, 0.2604], ["P", "2i", 0.2635, 0.6974, 0.7443], ["O", "2i", 0.0513, 0.2115, 0.7808], ["O", "2i", 0.0899, 0.7332, 0.6444], ["O", "2i", 0.1878, 0.1151, 0.1075], ["O", "2i", 0.2301, 0.155, 0.4166], ["O", "2i", 0.2447, 0.4267, 0.1758], ["O", "2i", 0.2379, 0.504, 0.8464], ["O", "2i", 0.2548, 0.8481, 0.8595], ["O", "2i", 0.4566, 0.7088, 0.5675]], "relaxed_in": "r²SCAN+U (U = 2.4 eV on Ni)", "starting_structure": "a calculated one from the Materials Project"}, "values": {"band_gap_eV": 6.25, "gap_type": "indirect, but nearly direct", "valence_top_at": "zone-boundary point k = (0.5, 0, 0)", "conduction_bottom_at": "zone-boundary point k = (0.5, 0.5, 0)", "least_direct_gap_eV": 6.27, "least_direct_gap_at": "zone-boundary point k = (0.5, 0, 0)", "sizes_of_the_largest_moments_within_atomic_spheres_μB": {"Ni": 1.75}}, "ground_state": {"method": "r²SCAN+U", "program": "dft", "energy_above_hull_meV_per_atom": 0, "band_gap_eV": 5.1, "magnetic_order": "ferromagnetic", "kind_of_order_is_decided_in_this_method": false}, "notes_on_the_results": {"notes": ["Both edges belong to the minority spin.", "The remaining notes are on the crystal's structure and ground state.", "The magnetic order is undecided, since the lowest states are too close to rank with confidence.", "The gap depends on the order: in r²SCAN+U and on the same k-points, another state, with opposed spins and no net moment, has a gap that is 0.05 eV wider."]}, "run_times": {"this_property": ["HSE06 single point with band energies (31 atoms, 18 k-points, bands at 8 k-points, spin-polarised): 82 s on 16 vCPUs (AMD EPYC)."]}}